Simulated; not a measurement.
{"formula": "Ba2PdGaAl6", "space_group": "R-3m", "property": "electric field gradients and quadrupole couplings", "method": {"name": "r²SCAN", "program": "our DFT code", "known_error": "In our tests on 74 crystals, 83 quadrupole couplings of various elements lay typically 10% from the measured ones, and within 25% four times in five, though small ones can be far off."}, "notes": ["The gradients are for atoms at rest. Vzz is the tensor's principal value of largest size. A coupling is the size of eQVzz/h, for the isotope's tabulated quadrupole moment Q (Stone, IAEA, INDC(NDS)-0833, 2021).", "The gradient at Pd is what is left of large parts that cancel. In our repeats of gradients over 0.3 × 10²¹ V/m² that passed our other checks, our DFT code's and VASP's sizes differed by over a quarter at 3 of 36 sites of Pd and 12 of 55 of Pt."], "caution": "Some of these results are doubtful; see the notes after them.", "values": {"sites": {"Ba": {"Vzz_1e21_V_per_m2": -9.4, "asymmetry": 0.02, "isotope": "137Ba", "quadrupole_coupling_size_MHz": 53.6, "highest_NQR_line_MHz": 26.8}, "Pd": {"Vzz_1e21_V_per_m2": -0.32, "asymmetry": 0.19, "isotope": "105Pd", "quadrupole_coupling_size_MHz": 5.15, "highest_NQR_line_MHz": 1.53}, "Ga": {"Vzz_1e21_V_per_m2": -1.07, "asymmetry": 0.06, "isotope": "69Ga", "quadrupole_coupling_size_MHz": 4.44, "highest_NQR_line_MHz": 2.22}, "Al": {"Vzz_1e21_V_per_m2": -2.77, "asymmetry": 0.11, "Vzz_axis": "at 13° to its shortest bond (to Pd)", "isotope": "27Al", "quadrupole_coupling_size_MHz": 9.83, "highest_NQR_line_MHz": 2.94}}}, "structure": {"cell": {"a": 6.621, "c": 18.742}, "sites": [["Ba", "6c", 0, 0, 0.2036], ["Pd", "3a", 0, 0, 0], ["Ga", "3b", 0, 0, 0.5], ["Al", "18h", 0.1313, 0.8687, 0.6215]], "relaxed_in": "r²SCAN", "starting_structure": "a calculated one from the Alexandria database"}, "ground_state": {"method": "r²SCAN", "program": "our DFT code", "energy_above_hull_meV_per_atom": 80, "magnetic_order": "none"}, "notes_on_the_results": {"notes": ["Among the atoms of Al, Vzz lies along 3 different directions.", "By Löwdin's projections, Al's p orbital along the axis of Vzz holds 0.79 electrons, and the two across it 0.68 each on average. These counts move charge from anions to cations, so they compare only between sites with like neighbours, and to about 0.03 electron. In our tests an imbalance of under 0.2 electron followed the gradient poorly.", "At Ba, Pd and Ga, a coarser mesh of k-points may change the gradient by up to a quarter, or by 0.04 × 10²¹ V/m² where it is small.", "The remaining notes are on the crystal's structure and ground state.", "The crystal's relaxation began in space group C2/m with 10 atoms in the primitive cell, and ended within 0.03 Å of the higher symmetry of space group R-3m."]}, "run_times": {"this_property": ["Our DFT code, r²SCAN single point with electric field gradients, 2 runs (10 atoms): 17 s (864 k-points) and 33 s (1,764 k-points) on 16 vCPUs (Intel Xeon).", "Our DFT code, r²SCAN single point (10 atoms, 384 k-points): 14 s on 16 vCPUs (Intel Xeon).", "Together these used 17 vCPU-minutes."]}}